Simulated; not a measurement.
{"material": "amorphous SiO₂/largely crystalline HfO₂ with an oxide layer of Be", "family": "dipole layers between amorphous silica and largely crystalline hafnia", "design": {"dopant": "Be", "codopant": null, "share": 50}, "added_cations_1e14_per_cm2": {"Be": 7.26}, "method": "Learned potentials made this structure. NEP89 quenched the two films, and PET-MAD relaxed them, and then, with every mass set to 25 u, melted the middle of the stack at 5000 K, held it at 3200 K for 4.5 ps, cooled it to 1400 K in 9 ps and then to 100 K, and relaxed it. r²SCAN at 500 eV (PAW, Γ point, dipole correction) then relaxed it for up to 12 steps, towards 0.12 eV/Å. Atoms tagged 0 stayed where the potentials put them, and those tagged 2 moved as one body. The undoped stacks' and crystalline oxides' values were calculated beforehand in the DFT code, with the same PAW files. A threshold shift is the vacuum step of a blank, which is the same stack with a layer of HfO₂, less this stack's.", "check_against_measurements": "This method missed its check: for six elements, differences between mean shifts were 0.32 V off, where 0.25 was allowed and predicting no change gives 0.44. That supports a large change's direction, and not its size. The other quantities are unchecked. No measured shift was compared for Be.", "limits": "There is no silicon channel, gate metal or fixed charge, and the layer was put at the interface by hand. The potentials have no explicit long-range electrostatics. PET-MAD's energies favour large dipoles more than r²SCAN's do, so it probably exaggerates differences between layers. The slab's free faces can set its gap. The melt's height is fixed by an assumed volume for each oxide, which the added thickness mostly repeats.", "note": "This is one small glass. Its step scatters from glass to glass by 0.6 to 1.2 V, depending on the layer, so only the mean of many is a prediction. A state's shares are as the DFT code divides it among the atoms, and another division would give other shares.", "zero_of_the_shifts": "The blank only adds HfO₂ to HfO₂, which should shift nothing, yet its vacuum step lies 0.26 ± 0.05 V from that of the stack with no layer, for an unknown cause. So the zero of these shifts is unsure by about that much, and those from the blank were mostly more negative than the measured ones.", "threshold_shift_of_all_cells_V": {"mean": 0.151, "standard_error": 0.078, "cells": 127, "mean_from_the_stack_with_no_layer": 0.411}, "r2SCAN": {"vacuum_step_hafnia_less_silica_eV": -2.119, "slab_gap_eV": 3.765, "highest_filled_state_shares": {"Si": 0.0, "O": 0.92, "Hf": 0.04, "Be": 0.03}, "lowest_empty_state_shares": {"Si": 0.0, "O": 0.4, "Hf": 0.6, "Be": 0.0}, "threshold_shift_V": 0.576, "largest_force_left_eV_per_angstrom": 0.061, "dopants": {"Be": {"effective_coordination_number": 3.08, "oxygen_bond_angstrom": 1.567, "share_of_its_oxygens_on_Si": 0.3, "share_of_its_oxygens_on_Hf": 0.75}}, "Si_O_Si_bridges": 44, "oxygens_on_one_Si": 8, "O_O_bonds": 0}, "structure_from_the_learned_potentials": {"cell_angstrom": [10.5, 10.5, 27.0], "elements": "Si O Si Si Si O O O O Si O O Si O O O O O Si O O Si O O Si Si O Si O Si O O O O Si O O Si O Si O O O Si Si O Si Si Si O Si O O O Si O O O O O O O O Si O O O O O Si O O Hf O Hf O O O O O O Hf O O O Hf Hf O Hf O O Hf Hf Hf O O Hf O Hf O O Hf Hf Hf O Hf O O O Hf O O Hf Hf Hf O O O O O O Hf O O Hf O O O O O O O O O O Hf O O Hf Hf O O O O O Be O Be Be Be O O Be O Be O O Be O Be", "tags": "0000100111000100000111001101100111011011100001101100001110011011110010002212121222122121222221112111211221222211221221211221112222211111121111111111111111111111", "positions_angstrom": [[8.664, 9.329, 6.111], [10.185, 8.838, 6.05], [7.684, 6.596, 5.964], [7.259, 2.282, 8.39], [8.641, 9.043, 10.775], [2.057, 10.131, 6.032], [5.978, 1.662, 7.597], [2.958, 5.68, 11.688], [6.613, 4.314, 12.801], [2.828, 2.42, 8.961], [9.453, 3.037, 5.118], [3.985, 9.291, 7.508], [4.941, 5.082, 6.138], [1.777, 10.327, 10.193], [10.035, 4.465, 7.367], [1.264, 8.725, 8.096], [8.048, 9.364, 7.631], [1.68, 3.224, 8.164], [7.469, 8.053, 8.431], [5.513, 1.268, 11.422], [3.692, 7.548, 9.781], [4.87, 8.42, 13.596], [6.226, 5.941, 5.621], [8.746, 0.332, 5.501], [5.296, 4.437, 9.101], [4.126, 6.532, 11.052], [8.416, 2.32, 7.275], [1.839, 0.96, 11.365], [4.193, 3.254, 9.191], [5.539, 1.998, 6.051], [4.389, 0.881, 5.78], [8.999, 4.368, 11.466], [9.812, 9.662, 9.851], [7.367, 1.198, 9.577], [3.386, 0.126, 6.822], [2.275, 2.23, 10.463], [0.523, 4.908, 9.84], [2.026, 5.938, 5.985], [0.814, 8.436, 13.547], [6.317, 0.278, 10.433], [6.782, 3.742, 8.966], [6.88, 1.986, 5.128], [7.811, 8.13, 5.363], [4.512, 8.522, 8.809], [0.859, 4.606, 8.281], [0.534, 1.17, 12.273], [4.601, 0.879, 12.708], [1.22, 8.806, 6.475], [0.024, 4.756, 11.385], [8.012, 6.267, 13.186], [9.922, 4.499, 5.738], [8.8, 5.603, 5.342], [1.813, 5.718, 7.586], [5.887, 7.891, 8.29], [0.4, 7.727, 12.188], [0.964, 3.853, 12.398], [7.443, 9.951, 11.315], [4.932, 5.23, 7.741], [3.539, 5.602, 5.519], [1.029, 7.976, 10.726], [4.745, 2.219, 13.644], [0.9, 5.006, 5.221], [5.228, 9.785, 9.745], [0.861, 9.159, 9.622], [7.963, 7.854, 9.929], [9.287, 8.281, 12.08], [4.967, 3.49, 5.827], [1.839, 7.519, 5.732], [4.793, 7.505, 12.219], [8.409, 1.913, 5.704], [7.998, 6.759, 7.579], [3.024, 1.074, 8.065], [6.389, 5.06, 20.357], [7.501, 3.31, 20.066], [4.92, 10.23, 17.656], [10.222, 10.308, 19.869], [1.704, 1.531, 14.84], [7.832, 1.561, 21.88], [9.036, 5.317, 17.645], [5.023, 1.558, 21.832], [10.221, 3.303, 19.864], [3.725, 10.307, 21.455], [3.347, 2.93, 16.327], [2.253, 10.307, 20.063], [7.503, 10.312, 20.067], [2.373, 8.666, 16.056], [1.138, 1.557, 20.346], [6.294, 4.91, 18.2], [1.139, 8.557, 20.348], [2.581, 8.558, 21.878], [2.58, 1.56, 21.871], [8.977, 3.307, 21.453], [1.139, 5.056, 20.346], [7.64, 1.766, 15.93], [0.575, 1.53, 18.099], [8.821, 8.501, 14.644], [6.39, 8.562, 20.355], [5.186, 9.998, 13.314], [10.402, 6.809, 17.778], [9.036, 8.252, 17.48], [4.973, 10.31, 19.872], [5.155, 6.778, 17.788], [2.136, 4.858, 16.123], [8.976, 10.31, 21.455], [7.834, 5.058, 21.882], [10.117, 3.44, 17.713], [10.275, 1.558, 21.825], [5.024, 5.059, 21.831], [2.251, 6.807, 20.064], [6.387, 1.561, 20.356], [6.14, 7.832, 14.447], [5.215, 5.493, 10.345], [3.726, 6.806, 21.456], [3.723, 3.307, 21.455], [10.246, 10.189, 17.655], [10.22, 6.806, 19.865], [5.023, 8.557, 21.828], [3.898, 5.273, 17.29], [2.58, 5.057, 21.877], [3.53, 8.35, 14.512], [5.655, 1.535, 18.293], [8.979, 6.808, 21.456], [7.833, 8.564, 21.882], [8.389, 2.565, 17.499], [4.964, 3.384, 17.694], [0.478, 3.691, 15.915], [4.972, 6.808, 19.872], [10.275, 5.056, 21.821], [4.972, 3.308, 19.873], [2.252, 3.309, 20.06], [10.275, 8.553, 21.824], [8.992, 1.996, 14.518], [1.017, 8.626, 18.243], [6.242, 8.638, 18.189], [3.857, 8.272, 17.387], [7.48, 8.735, 16.217], [1.039, 5.003, 18.217], [7.501, 6.811, 20.072], [6.551, 5.631, 14.492], [0.334, 2.413, 13.875], [5.784, 2.642, 16.035], [8.566, 0.044, 16.634], [3.163, 0.157, 16.679], [0.337, 6.131, 12.278], [6.172, 10.325, 16.109], [7.59, 5.242, 17.03], [3.077, 0.587, 12.337], [8.466, 7.678, 13.379], [7.896, 4.956, 12.286], [2.058, 5.088, 12.792], [2.275, 5.091, 14.281], [4.865, 4.489, 14.497], [4.562, 3.025, 15.095], [7.557, 4.484, 15.659], [2.625, 1.496, 16.016], [0.556, 9.614, 15.846], [1.375, 6.84, 16.308], [10.335, 8.949, 14.631], [6.767, 6.701, 16.526], [5.369, 3.65, 13.263]]}, "structure_after_r2SCAN": {"cell_angstrom": [10.5, 10.5, 27.0], "elements": "Si O Si Si Si O O O O Si O O Si O O O O O Si O O Si O O Si Si O Si O Si O O O O Si O O Si O Si O O O Si Si O Si Si Si O Si O O O Si O O O O O O O O Si O O O O O Si O O Hf O Hf O O O O O O Hf O O O Hf Hf O Hf O O Hf Hf Hf O O Hf O Hf O O Hf Hf Hf O Hf O O O Hf O O Hf Hf Hf O O O O O O Hf O O Hf O O O O O O O O O O Hf O O Hf Hf O O O O O Be O Be Be Be O O Be O Be O O Be O Be", "tags": "0000100111000100000111001101100111011011100001101100001110011011110010002212121222122121222221112111211221222211221221211221112222211111121111111111111111111111", "positions_angstrom": [[8.664, 9.329, 6.111], [10.185, 8.838, 6.05], [7.684, 6.596, 5.964], [7.259, 2.282, 8.39], [8.697, 9.016, 10.776], [2.057, 10.131, 6.032], [5.978, 1.662, 7.597], [2.966, 5.665, 11.648], [6.618, 4.125, 12.635], [2.829, 2.412, 8.95], [9.453, 3.037, 5.118], [3.985, 9.291, 7.508], [4.941, 5.082, 6.138], [1.907, 10.154, 10.191], [10.035, 4.465, 7.367], [1.264, 8.725, 8.096], [8.048, 9.364, 7.631], [1.68, 3.224, 8.164], [7.469, 8.053, 8.431], [5.568, 1.211, 11.41], [3.7, 7.534, 9.772], [5.055, 8.265, 13.526], [6.226, 5.941, 5.621], [8.746, 0.332, 5.501], [5.297, 4.415, 9.081], [4.153, 6.493, 11.006], [8.416, 2.32, 7.275], [1.935, 0.814, 11.319], [4.192, 3.241, 9.187], [5.539, 1.998, 6.051], [4.389, 0.881, 5.78], [9.048, 4.076, 11.398], [9.877, 9.655, 9.881], [7.401, 1.179, 9.554], [3.386, 0.126, 6.822], [2.311, 2.117, 10.444], [0.533, 4.868, 9.835], [2.026, 5.938, 5.985], [0.991, 8.234, 13.401], [6.378, 0.244, 10.411], [6.786, 3.735, 8.964], [6.88, 1.986, 5.128], [7.811, 8.13, 5.363], [4.512, 8.522, 8.809], [0.859, 4.606, 8.281], [0.622, 1.0, 12.21], [4.677, 0.728, 12.668], [1.22, 8.806, 6.475], [0.04, 4.591, 11.36], [8.058, 6.068, 12.968], [9.922, 4.499, 5.738], [8.8, 5.603, 5.342], [1.813, 5.718, 7.586], [5.887, 7.891, 8.29], [0.444, 7.551, 12.079], [1.045, 3.715, 12.333], [7.507, 9.937, 11.308], [4.932, 5.23, 7.741], [3.539, 5.602, 5.519], [1.012, 7.801, 10.604], [4.786, 2.061, 13.604], [0.9, 5.006, 5.221], [5.262, 9.766, 9.748], [0.89, 9.08, 9.619], [7.996, 7.855, 9.915], [9.347, 8.199, 12.042], [4.967, 3.49, 5.827], [1.839, 7.519, 5.732], [4.919, 7.415, 12.136], [8.409, 1.913, 5.704], [7.998, 6.759, 7.579], [3.024, 1.074, 8.065], [6.655, 4.703, 20.203], [7.767, 2.953, 19.912], [5.147, 9.899, 17.512], [10.488, 9.951, 19.715], [1.846, 1.253, 14.764], [8.098, 1.204, 21.726], [9.269, 4.978, 17.492], [5.289, 1.2, 21.678], [10.487, 2.946, 19.71], [3.991, 9.95, 21.301], [3.559, 2.604, 16.24], [2.519, 9.95, 19.909], [7.769, 9.955, 19.913], [2.572, 8.356, 15.98], [1.404, 1.2, 20.192], [6.551, 4.57, 18.04], [1.405, 8.2, 20.194], [2.847, 8.201, 21.724], [2.846, 1.203, 21.717], [9.243, 2.95, 21.299], [1.405, 4.699, 20.192], [7.825, 1.377, 15.829], [0.822, 1.191, 17.948], [9.041, 8.143, 14.575], [6.656, 8.204, 20.201], [5.294, 9.861, 13.274], [10.634, 6.46, 17.623], [9.279, 7.906, 17.372], [5.239, 9.953, 19.718], [5.376, 6.439, 17.646], [2.384, 4.532, 16.003], [9.242, 9.953, 21.301], [8.1, 4.702, 21.728], [10.339, 3.097, 17.562], [10.541, 1.201, 21.671], [5.29, 4.702, 21.677], [2.517, 6.45, 19.91], [6.653, 1.204, 20.202], [6.35, 7.661, 14.332], [5.234, 5.461, 10.318], [3.992, 6.45, 21.302], [3.989, 2.95, 21.301], [10.473, 9.848, 17.532], [10.486, 6.449, 19.711], [5.289, 8.2, 21.674], [4.116, 4.938, 17.219], [2.846, 4.7, 21.723], [3.737, 8.092, 14.451], [5.928, 1.189, 18.143], [9.245, 6.451, 21.302], [8.099, 8.207, 21.728], [8.604, 2.257, 17.341], [5.209, 3.055, 17.57], [0.682, 3.412, 15.772], [5.238, 6.451, 19.718], [10.541, 4.699, 21.667], [5.238, 2.951, 19.719], [2.518, 2.952, 19.906], [10.541, 8.196, 21.67], [9.181, 1.628, 14.449], [1.283, 8.281, 18.095], [6.483, 8.307, 18.046], [4.097, 7.94, 17.265], [7.705, 8.412, 16.117], [1.283, 4.649, 18.072], [7.767, 6.454, 19.918], [6.723, 5.4, 14.367], [0.486, 2.197, 13.836], [6.019, 2.354, 15.909], [8.77, -0.298, 16.579], [3.382, -0.159, 16.558], [0.235, 5.983, 12.226], [6.394, 10.016, 15.977], [7.834, 4.917, 16.842], [3.165, 0.428, 12.29], [8.562, 7.447, 13.264], [7.911, 4.737, 12.11], [2.203, 4.843, 12.692], [2.491, 4.745, 14.16], [5.044, 4.275, 14.526], [4.754, 2.767, 15.04], [7.816, 4.249, 15.435], [2.816, 1.178, 15.901], [0.758, 9.291, 15.739], [1.61, 6.502, 16.172], [10.532, 8.654, 14.52], [6.974, 6.39, 16.378], [5.426, 3.475, 13.214]]}, "run_times": ["melt and quench of 2 cells with the learned potential PET-MAD, 64 runs (160 atoms): 2,552 to 5,423 s each on 4 vCPUs (AMD EPYC, Intel Xeon).", "r²SCAN relaxation, 127 runs (160 atoms): 100 to 763 s each on 16 vCPUs (AMD EPYC, Intel Xeon).", "HSE06 single point, 4 runs (160 atoms): 381 to 795 s each on 16 vCPUs (AMD EPYC, Intel Xeon)."]}